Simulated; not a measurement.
{"formula": "Hf2BiP", "space_group": "R3m", "property": "relaxed structure and formation energy", "method": {"name": "r²SCAN", "program": "dft", "known_error": "On compounds other than oxides and halides in our tests, it missed measured formation enthalpies by 0.06 eV per atom and volumes by 1.6% on average. Its competing phases and elements may have used any of our builds. Put on one zero, their energies agreed within 0.13 meV per atom in nine of ten, but about one magnetic run in fifty ended in another state."}, "notes": ["A learned potential took the relaxation's first steps, and DFT finished it. No distortion of lower symmetry was looked for, except any that an order of spins or orbitals brings, so the crystal may be unstable against one.", "The hull is built from a list of measured and predicted phases of these elements, in the same method. Most of those were relaxed by a learned potential and then loosely by DFT, which in a few left the potential's cell as it was.", "In our tests the cohesive energies of 22 transition metals missed by 0.4 eV per atom on average, and a compound carries its elements' errors in proportion.", "Without spin–orbit coupling, which lowers free atoms of Tl, Pb, Bi and Po, the cohesive energy is too high.", "The states at the Fermi level are averaged over about 0.1 eV.", "A label such as Hf1 counts that element's sites, in the structure's order."], "caution": "Some of these results are doubtful; see the notes after them.", "structure": {"cell": {"a": 3.804, "c": 20.387}, "sites": [["Hf", "3a", 0, 0, 0], ["Hf", "3a", 0, 0, 0.2021], ["Bi", "3a", 0, 0, 0.4338], ["P", "3a", 0, 0, 0.6027]], "relaxed_in": "r²SCAN", "before_relaxation": {"source": "a calculated one from the Alexandria database", "space_group": "R3m", "cell": {"a": 3.814, "c": 20.53}, "sites": [["Hf", "3a", 0, 0, 0], ["Hf", "3a", 0, 0, 0.2035], ["Bi", "3a", 0, 0, 0.4347], ["P", "3a", 0, 0, 0.6031]]}}, "values": {"formation_energy_eV_per_atom": -0.864, "energy_above_hull_meV_per_atom": 50, "cohesive_energy_eV_per_atom": 5.46, "band_gap_eV": 0.0, "states_at_fermi_level_per_eV_per_atom": 0.09, "unenhanced_sommerfeld_coefficient_mJ_per_K2_per_mol_of_atoms": 0.21, "density_g_per_cm3": 11.64, "volume_Å3_per_atom": 21.29, "magnetic_order": "none", "formation_energy_with_spin_orbit_eV_per_atom": -0.854, "band_gap_with_spin_orbit_eV": 0.0, "states_at_fermi_level_with_spin_orbit_per_eV_per_atom": 0.08, "dimensions_of_bonding": 3, "is_polar": true, "nearest_neighbours_Å": {"Hf–P": 2.55, "Hf–Bi": 3.0}, "neighbours": {"Hf1": "3 P at 2.55 Å, 3 Bi at 3.00 Å and 3 Hf at 3.46 Å", "Hf2": "3 P at 2.59 Å, 3 Bi at 3.02 Å and 3 Hf at 3.46 Å", "Bi": "6 Hf (3 at 3.00 and 3 at 3.02 Å)", "P": "6 Hf (3 at 2.55 and 3 at 2.59 Å) [PHf₆ octahedron, angles 85 to 96°]"}, "shortest_distances_of_other_pairs_Å": {"Bi–Bi": 3.8}, "lowest_mixture_of_other_formulas": [{"formula": "Hf3P2", "space_group": "Pnma", "share_of_atoms": 0.625, "formation_energy_eV_per_atom": -1.26, "structure_is_from": "the Materials Project"}, {"formula": "Hf8Bi9", "space_group": "P4/nmm", "share_of_atoms": 0.266, "formation_energy_eV_per_atom": -0.245, "structure_is_by_analogy": true}, {"formula": "Bi", "share_of_atoms": 0.109}], "energy_above_that_mixture_meV_per_atom": -11}, "notes_on_the_results": {"notes": ["The values with spin–orbit coupling rest on a further run, with no atom moved. All the others leave it out. The states vary steeply with energy near the Fermi level, so their average can be far from the density at that level itself.", "Through its 3 P, each Hf shares edges with 3 Hf, and corners with 9 Hf (Hf–P–Hf 95 to 179°). That count leaves out Bi.", "The formation energy is relative to hcp Hf, rhombohedral Bi and black P (measured enthalpies usually start from red P or else from white P, which lies higher).", "The crystal lies 50 meV per atom above another structure of this formula, one built by analogy with a form of Hf₂SbP, in space group P6_3/mmc. That structure has a formation energy of −0.914 eV per atom and 21.2 Å³ per atom, and is listed with 8 atoms in its primitive cell. On its own mesh of k-points, that structure's gap is zero in r²SCAN.", "No lower state came from starting with parallel spins.", "It has no gap, as the valence and conduction bands overlap, by at least 0.44 eV.", "With spin–orbit coupling it has no gap, as the valence and conduction bands overlap by at least 0.43 eV. Without it there is none, as they overlap by at least 0.44 eV. The two overlaps come from different k-points, so a change in them needn't all be the coupling's."]}, "run_times": {"relaxation_and_ground_state": ["The learned potential PET-MAD, first guess at the structure, which DFT may not use (4 atoms): 10 s on 4 vCPUs (AMD EPYC).", "r²SCAN single point, 4 runs (4 atoms): from 13 s (108 k-points, spin-polarised) to 26 s (400 k-points, spin-polarised, light settings) on 4 vCPUs (Intel Xeon), summing to 72 s.", "r²SCAN relaxation (4 atoms, 500 k-points, 4 steps): 17 s on 4 vCPUs (Intel Xeon).", "r²SCAN relaxation (4 atoms, 2,916 k-points, 4 steps): 21 s on 16 vCPUs (Intel Xeon).", "r²SCAN single point with band energies, 3 runs (4 atoms, 500 k-points): from 15 s (bands at 6 k-points) to 34 s (bands at 300 k-points) on 4 vCPUs (Intel Xeon), summing to 65 s.", "r²SCAN single point with band energies (4 atoms, 500 k-points, bands at 969 k-points): 28 s on 16 vCPUs (Intel Xeon).", "r²SCAN single point with density of states (4 atoms, 1,728 k-points): 31 s on 4 vCPUs (Intel Xeon).", "r²SCAN+SOC single point with density of states (4 atoms, 1,728 k-points): 18 s on 16 vCPUs (AMD EPYC).", "r²SCAN+SOC single point with band energies (4 atoms, 1,728 k-points, bands at 11 k-points): 28 s on 16 vCPUs (Intel Xeon).", "Together these used 38 vCPU-minutes."]}}